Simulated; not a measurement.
{"formula": "KTcH2F8", "space_group": "P-1", "property": "one free layer's structure and bands, and the energy to peel it off the crystal", "method": {"name": "r²SCAN+rVV10, with HSE06 for the gap that is marked so", "program": "dft", "known_error": "Layers with moments or a Hubbard U are all but untested against measurement, and in our tests of r²SCAN+rVV10 on others its exfoliation energies lay within the wide scatter of measurements for three crystals and 35% under the one measurement for a fourth, the gaps of 11 monolayers were on average a fifth narrower than tunnelling spectra give on a substrate (which itself narrows them), and the ionisation energies of three dichalcogenides were within 0.15 eV of the usual values on a substrate, so that with the narrow gaps their affinities came out 0.4 to 0.6 eV too large, while wide-gap BN's ionisation energy was 1.5 eV too small. Those tests were all without HSE06."}, "notes": ["The layers touch through hydrogen atoms and may be held by hydrogen bonds, which hold none of the crystals in our tests.", "Here k is in the reciprocal vectors of the layer's cell.", "The layer's values leave out spin–orbit coupling.", "The free layer keeps the order of spins that it has within the crystal, and no other was tried.", "The shortest contact between the crystal's layers is H–F.", "The layer was relaxed with about 14 Å of vacuum between its images, keeping its symmetry, and wasn't tested for distortions or unstable vibrations. Its cell is converged to about 0.3% by its stress, with any steps made between relaxations in fixed cells.", "The space group and the ground state are the bulk crystal's, as are the sizes of the errors in the later notes, though their warnings about the method hold for the layer too.", "The remaining notes are on the crystal's structure and ground state.", "Without a U, the gap in r²SCAN+rVV10 of a compound with moments on an open d shell can be several times too narrow.", "r²SCAN+rVV10 can choose the wrong magnetic order, or give one to a crystal that really has none."], "caution": "Some of these results are doubtful; see the notes after them.", "values": {"exfoliation_energy_meV_per_Å2": 14.7, "exfoliation_energy_meV_per_atom": 43, "exfoliation_energy_without_relaxing_the_layer_meV_per_Å2": 32.7, "layer_band_gap_eV": 0.7, "layer_gap_is_direct": null, "layer_least_direct_gap_within_one_spin_eV": 0.72, "layer_least_direct_gap_at": "a point near k = (0.35, −0.17)", "layer_band_gap_hse06_eV": 2.36, "layer_ionisation_energy_eV": 7.58, "layer_electron_affinity_eV": 6.88, "layer_magnetic_order": "ferromagnetic", "layer_net_moment_μB_per_formula_unit": 2.0, "layer_thickness_between_outermost_nuclei_Å": 2.51, "layer_strain_when_freed_percent": {"least": -3.7, "greatest": 6.8}, "layer_spacing_in_the_crystal_Å": 4.52, "shortest_contact_between_layers_Å": 1.55}, "structure": {"free_layer": {"layer_group_in_its_standard_setting": "p-1", "cell": {"a": 4.78, "b": 7.625, "gamma": 91.74}, "columns": ["element", "x", "y", "height_Å", "moment_within_its_sphere_μB"], "atoms": [["K", 0.0, 0.0, 0.0, 0.0], ["Tc", 0.0, 0.5, 0.0, 1.06], ["H", 0.4423, 0.2165, -1.253, 0.0], ["H", 0.5577, 0.7835, 1.253, 0.0], ["F", 0.5452, 0.1121, -1.213, 0.0], ["F", 0.1608, 0.3218, -1.108, 0.07], ["F", 0.6885, 0.4948, -1.089, 0.04], ["F", 0.1548, 0.6817, -1.024, 0.04], ["F", 0.8452, 0.3183, 1.024, 0.04], ["F", 0.3115, 0.5052, 1.089, 0.04], ["F", 0.8392, 0.6782, 1.108, 0.07], ["F", 0.4548, 0.8879, 1.213, 0.0]], "relaxed_in": "r²SCAN+rVV10"}, "bulk_crystal": {"cell": {"a": 4.732, "b": 4.843, "c": 7.547, "alpha": 91.95, "beta": 97.65, "gamma": 110.52}, "sites": [["K", "1a", 0, 0, 0], ["Tc", "1b", 0, 0, 0.5], ["H", "2i", 0.3272, 0.5481, 0.8094], ["F", "2i", 0.2175, 0.2335, 0.3379], ["F", "2i", 0.2355, 0.768, 0.5001], ["F", "2i", 0.2671, 0.2453, 0.7073], ["F", "2i", 0.3488, 0.694, 0.9042]], "relaxed_in": "r²SCAN+rVV10", "starting_structure": "a calculated one from the Alexandria database"}}, "ground_state": {"method": "r²SCAN+rVV10", "program": "dft", "energy_above_hull_meV_per_atom": 29, "magnetic_order": "ferromagnetic", "kind_of_order_is_decided_in_this_method": false}, "notes_on_the_results": {"notes": ["The layer changes its shape when it's freed, with atoms moving by up to 0.9 Å.", "The layer's gap comes out indirect, with its valence top at k = (0, 0.5) and its conduction bottom at k = (0.5, −0.5), but by under 0.1 eV, too little for the method to settle.", "In HSE06, by the DFT code, at the same positions and without spin–orbit coupling, the layer's gap is 2.36 eV. The crystal's gap in HSE06 is 2.37 eV.", "The remaining notes are on the crystal's structure and ground state.", "The magnetic order is undecided, since the lowest states are too close to rank with confidence."]}, "run_times": {"this_property": ["r²SCAN+rVV10 single point, 14 runs (12 atoms, spin-polarised): from 10 s to 25 s (both of those: 224 k-points) on 16 vCPUs (Intel Xeon), summing to 4.0 min.", "r²SCAN+rVV10 relaxation in a fixed cell, 11 runs (12 atoms, spin-polarised): from 14 s (28 k-points, cell with vacuum, 5 steps) to 61 s (28 k-points, cell with vacuum, 13 steps) on 16 vCPUs, summing to 5.2 min.", "r²SCAN+rVV10 single point with band energies, 2 runs (12 atoms, 28 k-points, spin-polarised, cell with vacuum): 31 s (bands at 67 k-points) and 33 s (bands at 105 k-points) on 16 vCPUs (Intel Xeon).", "HSE06 single point with band energies (12 atoms, 15 k-points, bands at 5 k-points, spin-polarised, cell with vacuum): 44 s on 32 vCPUs (Intel Xeon).", "HSE06 single point with band energies (12 atoms, 48 k-points, bands at 3 k-points, spin-polarised): 35 s on 16 vCPUs (Intel Xeon).", "Together these used 3.3 vCPU-hours."]}}